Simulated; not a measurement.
{"material": "Sc₃CoC₄ on Ge(111)", "family": "metallic compounds on silicon and germanium", "design": {"semiconductor": "Ge", "face": "(111)", "contact": "Sc3CoC4"}, "name": "Sc₃CoC₄ on Ge(111)", "semiconductor": "Ge", "semiconductor_face": "(111)", "contact": "Sc3CoC4", "contact_structure": "relaxed from COD 4109719", "contact_space_group": "Immm", "spin": "none, so any magnetic order is left out", "terminating_element": null, "segregated_element": null, "method": "Periodic cells of alternating semiconductor and contact, each with two interfaces and its own orientation of the contact, which takes the strain. The learned potential PET-MAD chose each cell's endings and arrangement. Our DFT code then relaxed all but the semiconductor's middle in r²SCAN (PAW, 480 eV). A barrier joins r²SCAN's Fermi level to the bulk's HSE06 band edges through the electrostatic potential in that middle, with spin–orbit coupling in the valence edge. It and the interface energy are means of the cell's two interfaces. The interface energy is against the bulk semiconductor and the strained contact, whose strain energy is the learned potential's, at the chemical potentials given, which are in the middle of any range that is left free, and against the pure element for any added atoms. That with no reservoir has each cell at the potentials that favour it least, of those that the two crystals allow. A relaxation has settled once its forces are under 0.12 eV/Å and the next step promises under 0.03 eV, or once they are under 0.35 eV/Å and two steps have gained under 0.03 eV.", "check_against_measurements": {"summary": "This method failed its comparison with measurements on such contacts. Against published barriers of 12 compound contacts on Si and Ge, half of them sputtered nitrides and most with one reading, it was 0.30 eV off (root mean square). The difference between two contacts was 0.36 eV off, which is worse than the 0.26 eV of predicting none, and had the right sign in only 7 of 18 pairs that differ by 0.2 eV or more. Three of the nitrides, including the worst miss, had an amorphous layer at the interface, which the calculation lacks, but it fails without them too. SiGe and interface energies are unchecked. So these values are this method's, and aren't known to be a real contact's.", "properties": {}}, "known_limit": "In the comparison with measurements, six of the seven contacts on Ge whose electron barriers were calculated under 0.35 eV measure 0.49 to 0.60 eV. So a low calculated electron barrier on Ge, or a high one for holes, is probably not a real contact's.", "notes": ["every interface is clean and at 0 K; the search lets the outer 3 to 4 Å of each crystal mix, which for a reactive metal can take up most or all of the contact, as that may be only 11 Å thick", "the search is short and can miss the lowest arrangement, and the barriers have no image lowering or band bending", "the k-mesh is shifted to leave out the zone's centre, so states at a band's very edge aren't sampled; a negative barrier means that the Fermi level lies in the band, and its size is rough", "VASP supplied the band edges' small steps from the k-mesh to the true extrema, and the spin–orbit shift"], "caution": "Some of these results are doubtful; see the notes after them.", "electron_barrier_eV": 0.47, "hole_barrier_eV": 0.18, "hse06_band_gap_eV": 0.65, "interface_energy_J_per_m2": 0.36, "interface_energy_with_no_reservoir_J_per_m2": 1.36, "values_are": "means over the cells", "cells_without_a_result": 0, "barrier_standard_error_eV": 0.09, "barrier_standard_error_is": "from these cells' scatter", "chemical_potentials_against_the_elements_eV": {"Ge": 0.0, "Sc": -0.54, "Co": -1.63, "C": -0.41}, "cells": [{"contact_face": "(013)", "contact_strains_percent": [4.5, 3.1], "area_angstrom2": 97.6, "formula": "C48Co12Ge108Sc48", "electron_barrier_eV": 0.3, "hole_barrier_eV": 0.36, "interface_energy_J_per_m2": 0.33, "depth_of_the_deepest_atom_whose_bonding_differs_from_the_bulks_angstrom": 4.1, "k_mesh": [4, 4, 1], "largest_force_eV_per_angstrom": 0.107, "relaxation_settled": true, "thickest_mixed_layer_angstrom": 1.9, "contact_atoms": 108, "contact_atoms_over_3.6_angstrom_from_the_semiconductors": 69, "structure_from_the_learned_potential": {"lattice_angstrom": [[-2.007, 10.427, 0.0], [-8.027, -6.951, 0.0], [-0.593, -4.526, 38.591]], "species": ["Sc", "Sc", "Sc", "Sc", "Sc", "Sc", "Sc", "Sc", "Sc", "C", "C", "C", "C", "C", "C", "Co", "Co", "Co", "C", "C", "C", "C", "C", "C", "Sc", "Sc", "Sc", "Sc", "Sc", "Sc", "Sc", "Sc", "Sc", "Ge", "Ge", "Ge", "Ge", "Ge", "Ge", "Ge", "Ge", "Ge", "Ge", "Ge", "Ge", "Sc", "Ge", "Ge", "Ge", "Ge", "Ge", "Ge", "Ge", "Ge", "Ge", "Ge", "Ge", "Ge", "Ge", "Ge", "Ge", "Ge", "Ge", "Ge", "Ge", "Ge", "Ge", "Ge", "Ge", "Ge", "Ge", "Ge", "Ge", "Ge", "Ge", "Ge", "Ge", "Ge", "Ge", "Ge", "Ge", "Ge", "Ge", "Ge", "Ge", "Ge", "Ge", "Ge", "Ge", "Ge", "Ge", "Ge", "Ge", "Ge", "Ge", "Ge", "Ge", "Ge", "Ge", "Ge", "Ge", "Ge", "Ge", "Ge", "Ge", "Ge", "Ge", "Ge", "Ge", "Ge", "Ge", "Ge", "Ge", "Ge", "Ge", "Ge", "Ge", "Ge", "Ge", "Ge", "Ge", "Ge", "Ge", "Ge", "Ge", "Ge", "Ge", "Ge", "Ge", "Ge", "Sc", "Ge", "Ge", "Ge", "Ge", "Ge", "Ge", "Sc", "Ge", "Ge", "Ge", "Ge", "Ge", "Ge", "Sc", "Sc", "Sc", "Sc", "Sc", "Sc", "Sc", "Sc", "Sc", "C", "C", "C", "C", "C", "C", "Co", "Co", "Co", "C", "C", "C", "C", "C", "C", "Sc", "Sc", "Sc", "Sc", "Sc", "Sc", "Sc", "Sc", "Sc", "C", "C", "C", "C", "C", "C", "Co", "Co", "Co", "C", "C", "C", "C", "C", "C", "Sc", "Sc", "Sc", "Sc", "Sc", "Sc", "Sc", "Sc", "Sc", "C", "C", "C", "C", "C", "C", "Co", "Co", "Co", "C", "C", "C", "C", "C", "C"], "cartesian_positions_angstrom": [[-9.978, 3.171, -16.602], [-4.606, 7.786, -16.607], [-5.152, 3.024, -16.41], [-7.834, 0.696, -16.417], [-7.301, 5.476, -16.546], [-2.458, 5.327, -16.399], [-5.73, -1.693, -16.269], [-3.061, 0.581, -16.273], [-8.388, -4.071, -16.194], [-5.489, 0.702, -15.823], [-2.799, 3.036, -15.812], [-8.142, -1.638, -15.81], [-1.667, -1.076, -15.135], [-4.24, -3.383, -15.104], [-7.03, -5.69, -15.032], [-2.252, 7.78, -15.058], [-4.863, 5.491, -14.975], [-7.664, 3.07, -14.956], [-6.234, 1.539, -14.84], [-8.886, -0.806, -14.841], [-3.509, 3.893, -14.827], [-5.198, -2.684, -14.312], [-2.411, -0.158, -14.229], [-7.807, -4.815, -14.031], [-7.379, -2.436, -13.749], [-2.2, 2.244, -13.745], [-4.75, 0.097, -13.713], [-2.191, 10.261, -13.624], [-5.336, 3.242, -13.518], [-7.492, 5.625, -13.537], [-2.878, -2.291, -13.536], [-7.953, 0.732, -13.425], [-2.556, 5.673, -13.363], [-5.033, 5.789, -12.279], [-7.79, 3.056, -12.144], [-7.96, -4.758, -11.863], [-6.388, -1.01, -11.676], [-3.912, 1.911, -11.605], [-1.935, 3.738, -11.286], [-3.365, 7.651, -11.202], [-5.844, -3.404, -11.174], [-8.965, -0.536, -11.085], [-3.852, -0.551, -11.076], [-2.034, 10.206, -10.961], [-5.74, 3.935, -10.885], [-6.37, 1.294, -10.458], [-1.969, 3.46, -8.773], [-4.001, 7.017, -8.783], [-8.236, -0.072, -8.702], [-6.03, -3.45, -8.684], [-3.986, -0.12, -8.644], [-9.994, 3.457, -8.546], [-5.98, 3.57, -8.47], [-2.012, 1.161, -7.836], [-3.899, 4.704, -7.824], [-8.043, -2.343, -7.798], [-6.04, 1.103, -7.789], [-4.011, -2.392, -7.772], [-8.04, 4.7, -7.772], [-2.077, 8.105, -7.73], [-8.027, -2.317, -5.325], [-2.007, 8.11, -5.325], [-6.02, 1.158, -5.325], [-8.027, 4.634, -5.325], [-2.007, 1.158, -5.325], [-4.013, 4.634, -5.325], [-4.013, -2.317, -5.325], [-6.02, -1.158, -4.506], [-8.027, 2.317, -4.506], [-4.013, 2.317, -4.506], [-6.02, 5.793, -4.506], [-8.027, -4.634, -4.506], [-2.007, 5.793, -4.506], [-2.007, -1.158, -4.506], [-6.02, -1.158, -2.048], [-8.027, 2.317, -2.048], [-4.013, 2.317, -2.048], [-6.02, 5.793, -2.048], [-8.027, -4.634, -2.048], [-2.007, 5.793, -2.048], [-2.007, -1.158, -2.048], [-4.013, 0.0, -1.229], [-6.02, 3.476, -1.229], [-2.007, 3.476, -1.229], [-4.013, 6.951, -1.229], [-6.02, -3.476, -1.229], [-8.027, 0.0, -1.229], [-2.007, 10.427, -1.229], [-4.013, 0.0, 1.229], [-6.02, 3.476, 1.229], [-2.007, 3.476, 1.229], [-4.013, 6.951, 1.229], [-6.02, -3.476, 1.229], [-8.027, 0.0, 1.229], [0.0, 0.0, 1.229], [-2.007, 1.158, 2.048], [-4.013, 4.634, 2.048], [-8.027, -2.317, 2.048], [-2.007, 8.11, 2.048], [-4.013, -2.317, 2.048], [-6.02, 1.158, 2.048], [-8.027, 4.634, 2.048], [-2.007, 1.158, 4.506], [-4.013, 4.634, 4.506], [-8.027, -2.317, 4.506], [-2.007, 8.11, 4.506], [-4.013, -2.317, 4.506], [-6.02, 1.158, 4.506], [-8.027, 4.634, 4.506], [-8.027, -4.634, 5.325], [-2.007, 5.793, 5.325], [-6.02, -1.158, 5.325], [-8.027, 2.317, 5.325], [-2.007, -1.158, 5.325], [-4.013, 2.317, 5.325], [-6.02, 5.793, 5.325], [-2.008, -1.077, 7.738], [-6.01, -1.3, 7.76], [-1.986, 5.777, 7.77], [-8.031, 2.296, 7.794], [-7.934, -4.623, 7.812], [-4.098, 2.314, 7.828], [-6.117, 5.807, 7.81], [-4.04, 7.006, 8.444], [-4.088, -0.036, 8.578], [-10.02, 3.478, 8.634], [-2.017, 3.318, 8.649], [-7.921, -0.029, 8.61], [-6.096, 3.499, 8.741], [-6.009, -3.477, 8.937], [-1.95, 5.407, 10.528], [-4.116, 7.564, 10.814], [-1.876, 2.218, 10.951], [-4.159, -0.616, 10.99], [-7.541, 0.58, 11.005], [-0.32, 0.054, 11.097], [-6.336, 3.52, 11.26], [-4.653, -3.341, 11.507], [-4.506, 5.233, 11.625], [-1.88, 7.865, 11.75], [-6.55, -5.406, 11.963], [-3.677, 1.366, 12.346], [-6.29, -1.181, 12.359], [-8.781, -3.167, 12.447], [-6.077, 1.492, 13.356], [-3.284, 3.754, 13.459], [-8.691, -0.791, 13.529], [-1.112, 1.248, 13.646], [-3.743, -1.056, 13.714], [-3.783, 7.03, 13.734], [-6.367, 4.757, 13.783], [-9.22, 2.468, 13.796], [-6.492, -3.382, 13.83], [-4.197, -3.269, 14.087], [-6.874, -5.676, 14.169], [-1.487, -0.946, 14.28], [-5.078, 3.101, 14.863], [-7.746, 0.848, 14.87], [-2.399, 5.434, 14.893], [-6.309, -0.74, 15.013], [-3.71, 1.483, 15.025], [-1.038, 3.812, 15.04], [-4.913, -2.419, 15.174], [-7.63, -4.789, 15.178], [-2.259, -0.109, 15.217], [-8.483, 1.655, 15.859], [-5.785, 3.962, 15.849], [-3.127, 6.276, 15.857], [-5.565, 6.409, 16.259], [-8.219, 4.075, 16.274], [-2.87, 8.671, 16.314], [-6.13, 1.64, 16.433], [-3.458, 3.946, 16.444], [-8.783, -0.69, 16.468], [-1.299, 1.465, 16.644], [-3.984, -0.85, 16.661], [-6.652, -3.143, 16.664], [-1.066, 3.895, 17.026], [-3.75, 1.58, 17.029], [-6.41, -0.726, 17.025], [-4.586, 7.96, 17.782], [-7.256, 5.655, 17.767], [-9.924, 3.326, 17.779], [-3.181, 6.34, 17.884], [-5.847, 4.027, 17.874], [-8.519, 1.708, 17.893], [-4.447, 2.397, 17.992], [-7.113, 0.086, 18.003], [-1.765, 4.715, 18.0], [-5.958, -3.956, 18.743], [-0.599, 0.663, 18.746], [-3.275, -1.644, 18.753], [-3.042, 0.77, 19.144], [-5.724, -1.536, 19.159], [-8.394, -3.855, 19.145], [-8.27, 4.113, 19.314], [-2.915, 8.743, 19.341], [-5.6, 6.435, 19.313], [-6.152, 1.659, 19.484], [-8.821, -0.653, 19.494], [-3.476, 3.983, 19.458], [-3.233, 6.4, 19.896], [-5.905, 4.085, 19.88], [-8.572, 1.76, 19.915], [-4.736, 0.041, 20.632], [-7.433, -2.256, 20.647], [-2.058, 2.342, 20.602], [-3.326, -1.568, 20.756], [-6.024, -3.889, 20.745], [-0.659, 0.725, 20.748], [-6.608, 4.895, 20.856], [-9.279, 2.576, 20.887], [-3.927, 7.225, 20.877], [-8.143, -1.447, 21.63], [-2.762, 3.161, 21.542], [-5.44, 0.858, 21.594]]}, "structure_relaxed_in_r2scan": {"lattice_angstrom": [[-2.007, 10.427, 0.0], [-8.027, -6.951, 0.0], [-0.597, -4.512, 38.613]], "species": ["Sc", "Sc", "Sc", "Sc", "Sc", "Sc", "Sc", "Sc", "Sc", "C", "C", "C", "C", "C", "C", "Co", "Co", "Co", "C", "C", "C", "C", "C", "C", "Sc", "Sc", "Sc", "Sc", "Sc", "Sc", "Sc", "Sc", "Sc", "Ge", "Ge", "Ge", "Ge", "Ge", "Ge", "Ge", "Ge", "Ge", "Ge", "Ge", "Ge", "Sc", "Ge", "Ge", "Ge", "Ge", "Ge", "Ge", "Ge", "Ge", "Ge", "Ge", "Ge", "Ge", "Ge", "Ge", "Ge", "Ge", "Ge", "Ge", "Ge", "Ge", "Ge", "Ge", "Ge", "Ge", "Ge", "Ge", "Ge", "Ge", "Ge", "Ge", "Ge", "Ge", "Ge", "Ge", "Ge", "Ge", "Ge", "Ge", "Ge", "Ge", "Ge", "Ge", "Ge", "Ge", "Ge", "Ge", "Ge", "Ge", "Ge", "Ge", "Ge", "Ge", "Ge", "Ge", "Ge", "Ge", "Ge", "Ge", "Ge", "Ge", "Ge", "Ge", "Ge", "Ge", "Ge", "Ge", "Ge", "Ge", "Ge", "Ge", "Ge", "Ge", "Ge", "Ge", "Ge", "Ge", "Ge", "Ge", "Ge", "Ge", "Ge", "Ge", "Ge", "Ge", "Sc", "Ge", "Ge", "Ge", "Ge", "Ge", "Ge", "Sc", "Ge", "Ge", "Ge", "Ge", "Ge", "Ge", "Sc", "Sc", "Sc", "Sc", "Sc", "Sc", "Sc", "Sc", "Sc", "C", "C", "C", "C", "C", "C", "Co", "Co", "Co", "C", "C", "C", "C", "C", "C", "Sc", "Sc", "Sc", "Sc", "Sc", "Sc", "Sc", "Sc", "Sc", "C", "C", "C", "C", "C", "C", "Co", "Co", "Co", "C", "C", "C", "C", "C", "C", "Sc", "Sc", "Sc", "Sc", "Sc", "Sc", "Sc", "Sc", "Sc", "C", "C", "C", "C", "C", "C", "Co", "Co", "Co", "C", "C", "C", "C", "C", "C"], "cartesian_positions_angstrom": [[-10.002, 3.175, -16.595], [-4.628, 7.814, -16.593], [-5.143, 3.02, -16.417], [-7.826, 0.68, -16.422], [-7.309, 5.504, -16.541], [-2.462, 5.326, -16.4], [-5.714, -1.728, -16.277], [-3.05, 0.57, -16.28], [-8.401, -4.064, -16.216], [-5.502, 0.706, -15.832], [-2.811, 3.043, -15.814], [-8.156, -1.639, -15.822], [-1.679, -1.051, -15.179], [-4.256, -3.332, -15.124], [-7.051, -5.662, -15.048], [-2.234, 7.744, -15.039], [-4.874, 5.475, -14.96], [-7.632, 3.086, -14.972], [-6.208, 1.543, -14.864], [-8.872, -0.832, -14.843], [-3.508, 3.882, -14.835], [-5.195, -2.646, -14.273], [-2.426, -0.124, -14.217], [-7.822, -4.799, -14.042], [-7.378, -2.428, -13.742], [-2.197, 2.234, -13.749], [-4.773, 0.057, -13.716], [-2.203, 10.238, -13.663], [-5.331, 3.23, -13.494], [-7.486, 5.658, -13.546], [-2.814, -2.269, -13.563], [-7.957, 0.729, -13.416], [-2.538, 5.699, -13.317], [-5.008, 5.798, -12.175], [-7.787, 3.071, -12.183], [-7.946, -4.797, -11.886], [-6.36, -1.014, -11.648], [-3.881, 1.902, -11.618], [-1.931, 3.708, -11.302], [-3.375, 7.656, -11.134], [-5.862, -3.408, -11.152], [-8.859, -0.342, -11.026], [-3.814, -0.543, -11.07], [-2.006, 10.176, -10.988], [-5.767, 3.94, -10.883], [-6.365, 1.334, -10.522], [-1.97, 3.458, -8.772], [-4.015, 7.012, -8.744], [-8.238, -0.097, -8.641], [-6.028, -3.464, -8.671], [-3.991, -0.112, -8.65], [-9.996, 3.461, -8.554], [-5.976, 3.565, -8.461], [-2.019, 1.158, -7.838], [-3.899, 4.698, -7.815], [-8.035, -2.372, -7.787], [-6.049, 1.086, -7.81], [-4.02, -2.379, -7.764], [-8.036, 4.681, -7.765], [-2.083, 8.112, -7.722], [-8.027, -2.317, -5.325], [-2.007, 8.11, -5.325], [-6.02, 1.158, -5.325], [-8.027, 4.634, -5.325], [-2.007, 1.158, -5.325], [-4.013, 4.634, -5.325], [-4.013, -2.317, -5.325], [-6.02, -1.158, -4.506], [-8.027, 2.317, -4.506], [-4.013, 2.317, -4.506], [-6.02, 5.793, -4.506], [-8.027, -4.634, -4.506], [-2.007, 5.793, -4.506], [-2.007, -1.158, -4.506], [-6.02, -1.158, -2.048], [-8.027, 2.317, -2.048], [-4.013, 2.317, -2.048], [-6.02, 5.793, -2.048], [-8.027, -4.634, -2.048], [-2.007, 5.793, -2.048], [-2.007, -1.158, -2.048], [-4.013, 0.0, -1.229], [-6.02, 3.476, -1.229], [-2.007, 3.476, -1.229], [-4.013, 6.951, -1.229], [-6.02, -3.476, -1.229], [-8.027, 0.0, -1.229], [-2.007, 10.427, -1.229], [-4.013, 0.0, 1.229], [-6.02, 3.476, 1.229], [-2.007, 3.476, 1.229], [-4.013, 6.951, 1.229], [-6.02, -3.476, 1.229], [-8.027, 0.0, 1.229], [0.0, 0.0, 1.229], [-2.007, 1.158, 2.048], [-4.013, 4.634, 2.048], [-8.027, -2.317, 2.048], [-2.007, 8.11, 2.048], [-4.013, -2.317, 2.048], [-6.02, 1.158, 2.048], [-8.027, 4.634, 2.048], [-2.007, 1.158, 4.506], [-4.013, 4.634, 4.506], [-8.027, -2.317, 4.506], [-2.007, 8.11, 4.506], [-4.013, -2.317, 4.506], [-6.02, 1.158, 4.506], [-8.027, 4.634, 4.506], [-8.027, -4.634, 5.325], [-2.007, 5.793, 5.325], [-6.02, -1.158, 5.325], [-8.027, 2.317, 5.325], [-2.007, -1.158, 5.325], [-4.013, 2.317, 5.325], [-6.02, 5.793, 5.325], [-1.98, -1.094, 7.741], [-5.997, -1.311, 7.758], [-1.966, 5.762, 7.765], [-8.026, 2.302, 7.781], [-7.915, -4.623, 7.806], [-4.089, 2.299, 7.826], [-6.105, 5.795, 7.795], [-4.026, 6.979, 8.402], [-4.061, -0.056, 8.567], [-9.999, 3.481, 8.62], [-2.002, 3.298, 8.63], [-7.902, -0.018, 8.591], [-6.082, 3.491, 8.726], [-5.983, -3.486, 8.93], [-1.931, 5.39, 10.522], [-4.069, 7.5, 10.766], [-1.852, 2.201, 10.915], [-4.092, -0.632, 10.977], [-7.552, 0.584, 10.974], [-0.277, 0.063, 11.073], [-6.303, 3.504, 11.256], [-4.606, -3.324, 11.527], [-4.474, 5.199, 11.642], [-1.887, 7.854, 11.75], [-6.556, -5.345, 11.975], [-3.707, 1.382, 12.264], [-6.329, -1.235, 12.229], [-8.78, -3.167, 12.419], [-6.09, 1.469, 13.34], [-3.267, 3.744, 13.481], [-8.7, -0.788, 13.53], [-1.147, 1.246, 13.694], [-3.76, -1.017, 13.738], [-3.769, 7.056, 13.737], [-6.362, 4.761, 13.76], [-9.249, 2.484, 13.795], [-6.492, -3.376, 13.837], [-4.184, -3.291, 14.042], [-6.877, -5.714, 14.169], [-1.515, -0.992, 14.268], [-5.087, 3.11, 14.876], [-7.764, 0.877, 14.882], [-2.398, 5.443, 14.91], [-6.357, -0.719, 15.012], [-3.744, 1.511, 15.04], [-1.034, 3.843, 15.048], [-4.882, -2.446, 15.16], [-7.617, -4.796, 15.188], [-2.266, -0.123, 15.242], [-8.484, 1.658, 15.87], [-5.789, 3.955, 15.853], [-3.121, 6.269, 15.868], [-5.563, 6.409, 16.263], [-8.225, 4.083, 16.285], [-2.898, 8.709, 16.327], [-6.137, 1.653, 16.45], [-3.46, 3.954, 16.464], [-8.8, -0.67, 16.488], [-1.297, 1.452, 16.643], [-3.978, -0.859, 16.651], [-6.643, -3.148, 16.656], [-1.063, 3.921, 17.038], [-3.763, 1.597, 17.037], [-6.426, -0.722, 17.028], [-4.598, 7.963, 17.782], [-7.258, 5.661, 17.772], [-9.927, 3.335, 17.784], [-3.189, 6.344, 17.896], [-5.858, 4.029, 17.887], [-8.524, 1.715, 17.902], [-4.465, 2.405, 17.999], [-7.116, 0.09, 18.005], [-1.774, 4.723, 18.006], [-5.963, -3.956, 18.754], [-0.608, 0.666, 18.762], [-3.287, -1.643, 18.765], [-3.039, 0.784, 19.149], [-5.718, -1.53, 19.166], [-8.4, -3.852, 19.151], [-8.283, 4.122, 19.324], [-2.925, 8.754, 19.342], [-5.601, 6.448, 19.32], [-6.162, 1.671, 19.514], [-8.834, -0.633, 19.512], [-3.48, 3.99, 19.485], [-3.241, 6.414, 19.903], [-5.918, 4.102, 19.885], [-8.588, 1.765, 19.918], [-4.74, 0.048, 20.67], [-7.442, -2.261, 20.671], [-2.072, 2.357, 20.62], [-3.337, -1.56, 20.764], [-6.031, -3.885, 20.753], [-0.67, 0.737, 20.766], [-6.616, 4.911, 20.864], [-9.287, 2.583, 20.898], [-3.932, 7.241, 20.888], [-8.131, -1.45, 21.646], [-2.753, 3.176, 21.564], [-5.447, 0.859, 21.632]]}}, {"contact_face": "(011)", "contact_strains_percent": [1.3, -5.0], "area_angstrom2": 83.7, "formula": "C58Co12Ge96Sc49", "electron_barrier_eV": 0.57, "hole_barrier_eV": 0.08, "interface_energy_J_per_m2": 0.44, "k_mesh": [4, 2, 1], "largest_force_eV_per_angstrom": 0.073, "relaxation_settled": true, "thickest_mixed_layer_angstrom": 0.0, "contact_atoms": 119, "contact_atoms_over_3.6_angstrom_from_the_semiconductors": 100, "structure_from_the_learned_potential": {"lattice_angstrom": [[0.0, 6.951, 0.0], [-12.04, 0.0, 0.0], [3.092, -2.359, 43.266]], "species": ["Sc", "Sc", "Sc", "Sc", "C", "C", "C", "C", "C", "C", "C", "C", "Sc", "C", "C", "C", "Sc", "Sc", "Sc", "C", "C", "Sc", "Sc", "Sc", "Sc", "Sc", "Ge", "Ge", "Ge", "Ge", "Ge", "Ge", "Ge", "Ge", "Ge", "Ge", "Ge", "Ge", "Ge", "Ge", "Ge", "Ge", "Ge", "Ge", "Ge", "Ge", "Ge", "Ge", "Ge", "Ge", "Ge", "Ge", "Ge", "Ge", "Ge", "Ge", "Ge", "Ge", "Ge", "Ge", "Ge", "Ge", "Ge", "Ge", "Ge", "Ge", "Ge", "Ge", "Ge", "Ge", "Ge", "Ge", "Ge", "Ge", "Ge", "Ge", "Ge", "Ge", "Ge", "Ge", "Ge", "Ge", "Ge", "Ge", "Ge", "Ge", "Ge", "Ge", "Ge", "Ge", "Ge", "Ge", "Ge", "Ge", "Ge", "Ge", "Ge", "Ge", "Ge", "Ge", "Ge", "Ge", "Ge", "Ge", "Ge", "Ge", "Ge", "Ge", "Ge", "Ge", "Ge", "Ge", "Ge", "Ge", "Ge", "Ge", "Ge", "Ge", "Ge", "Ge", "Ge", "Ge", "Sc", "Sc", "Sc", "Sc", "C", "Sc", "Sc", "Sc", "Sc", "C", "C", "C", "C", "C", "C", "C", "C", "C", "C", "C", "C", "Sc", "Sc", "Sc", "Sc", "Co", "Co", "Co", "Co", "Sc", "Sc", "Sc", "Sc", "C", "C", "C", "C", "C", "C", "C", "C", "Sc", "Sc", "Sc", "Sc", "C", "C", "C", "C", "C", "C", "C", "C", "Sc", "Sc", "Sc", "Sc", "Co", "Co", "Co", "Co", "Sc", "Sc", "Sc", "Sc", "C", "C", "C", "C", "C", "C", "C", "C", "Sc", "Sc", "Sc", "Sc", "C", "C", "C", "C", "C", "C", "C", "C", "Sc", "Sc", "Sc", "Sc", "Co", "Co", "Co", "Co"], "cartesian_positions_angstrom": [[-0.732, 1.152, -16.924], [-6.796, 6.328, -16.92], [-6.807, 2.784, -16.887], [-0.764, 4.626, -16.884], [-3.004, 1.133, -16.792], [-9.124, 2.844, -16.752], [-9.09, 6.348, -16.721], [-3.056, 4.558, -16.678], [-5.693, 4.529, -15.894], [-11.717, 6.385, -15.886], [-11.729, 2.912, -15.884], [-5.714, 1.076, -15.864], [-4.132, 6.405, -15.586], [-8.589, 3.073, -15.486], [-8.532, 6.462, -15.425], [-2.473, 1.07, -15.433], [-4.146, 2.678, -15.423], [-10.228, 1.174, -15.397], [-10.262, 4.699, -15.367], [-2.578, 4.599, -15.31], [-5.23, 4.561, -14.631], [-1.22, 2.866, -14.397], [-1.221, 6.429, -14.392], [-7.139, 0.866, -14.281], [-7.423, 4.384, -14.168], [-3.912, 4.658, -13.012], [-10.044, 5.727, -12.248], [-3.956, 2.184, -12.15], [-11.96, 2.197, -12.057], [-8.015, 2.368, -12.049], [-6.141, 5.941, -11.981], [-1.838, 5.749, -11.777], [-10.023, 3.491, -11.158], [-5.993, 3.478, -11.116], [-8.158, 0.038, -11.097], [-1.934, 3.336, -11.056], [-3.998, 6.934, -11.053], [-11.879, 6.913, -11.037], [-10.025, 3.475, -8.676], [-6.011, 3.512, -8.636], [-8.056, 0.021, -8.626], [-1.992, 3.444, -8.595], [-4.028, 0.018, -8.589], [-11.997, 6.931, -8.587], [-8.038, 4.645, -7.804], [-6.043, 1.187, -7.798], [-4.0, 4.638, -7.794], [-12.017, 4.612, -7.787], [-1.988, 1.133, -7.782], [-10.03, 1.187, -7.772], [-6.02, 1.158, -5.325], [-8.027, 4.634, -5.325], [-2.007, 1.158, -5.325], [-4.013, 4.634, -5.325], [-10.033, 1.158, -5.325], [0.0, 4.634, -5.325], [-4.013, 2.317, -4.506], [-6.02, 5.793, -4.506], [0.0, 2.317, -4.506], [-2.007, 5.793, -4.506], [-8.027, 2.317, -4.506], [-10.033, 5.793, -4.506], [-4.013, 2.317, -2.048], [-6.02, 5.793, -2.048], [0.0, 2.317, -2.048], [-2.007, 5.793, -2.048], [-8.027, 2.317, -2.048], [-10.033, 5.793, -2.048], [-2.007, 3.476, -1.229], [-4.013, 6.951, -1.229], [-10.033, 3.476, -1.229], [0.0, 6.951, -1.229], [-6.02, 3.476, -1.229], [-8.027, 6.951, -1.229], [-2.007, 3.476, 1.229], [-4.013, 6.951, 1.229], [-10.033, 3.476, 1.229], [0.0, 6.951, 1.229], [-6.02, 3.476, 1.229], [-8.027, 6.951, 1.229], [0.0, 4.634, 2.048], [-2.007, 1.158, 2.048], [-8.027, 4.634, 2.048], [-10.033, 1.158, 2.048], [-4.013, 4.634, 2.048], [-6.02, 1.158, 2.048], [0.0, 4.634, 4.506], [-2.007, 1.158, 4.506], [-8.027, 4.634, 4.506], [-10.033, 1.158, 4.506], [-4.013, 4.634, 4.506], [-6.02, 1.158, 4.506], [-10.033, 5.793, 5.325], [0.0, 2.317, 5.325], [-6.02, 5.793, 5.325], [-8.027, 2.317, 5.325], [-2.007, 5.793, 5.325], [-4.013, 2.317, 5.325], [-10.052, 5.791, 7.775], [-8.04, 2.354, 7.78], [-0.01, 2.315, 7.789], [-6.024, 5.766, 7.791], [-2.013, 5.797, 7.802], [-4.008, 2.278, 7.805], [-8.042, 0.029, 8.537], [-12.031, 0.004, 8.614], [-10.063, 3.489, 8.631], [-6.005, 3.444, 8.628], [-2.01, 3.478, 8.629], [-4.039, 6.909, 8.664], [-8.046, 0.177, 10.977], [-12.015, 0.017, 11.069], [-10.062, 3.593, 11.1], [-5.982, 3.429, 11.095], [-1.979, 3.536, 11.104], [-4.095, 6.886, 11.151], [-7.949, 4.79, 11.731], [-2.029, 1.108, 11.819], [-10.078, 1.289, 12.062], [-4.037, 4.536, 12.138], [-6.074, 1.147, 12.162], [-12.038, 4.736, 12.184], [-8.179, 3.033, 13.721], [-8.516, 6.555, 13.924], [-2.289, 6.111, 13.948], [-2.288, 2.585, 14.058], [-9.384, 4.67, 14.615], [-5.137, 4.181, 15.013], [-11.227, 1.932, 15.024], [-5.269, 0.704, 15.06], [-11.361, 5.657, 15.147], [-0.886, 0.329, 15.196], [-6.854, 5.997, 15.298], [-6.818, 2.588, 15.32], [-0.836, 3.598, 15.318], [-9.725, 3.754, 15.522], [-3.72, 5.877, 15.559], [-3.742, 2.39, 15.59], [-9.771, 0.365, 15.605], [-6.268, 5.796, 16.495], [-0.336, 0.468, 16.498], [-0.238, 3.931, 16.497], [-6.269, 2.296, 16.532], [-2.65, 0.608, 16.594], [-8.612, 2.04, 16.597], [-2.63, 4.106, 16.61], [-8.661, 5.647, 16.645], [-4.557, 2.319, 17.399], [-4.563, 5.778, 17.384], [-10.552, 3.855, 17.361], [-10.599, 0.465, 17.39], [-0.522, 2.205, 18.118], [-0.503, 5.694, 18.138], [-6.523, 4.007, 18.128], [-6.514, 0.541, 18.158], [-2.774, 2.303, 18.28], [-2.775, 5.757, 18.277], [-8.785, 3.914, 18.252], [-8.792, 0.444, 18.276], [-5.41, 2.266, 19.277], [-5.411, 5.739, 19.266], [-11.428, 3.947, 19.248], [-11.438, 0.477, 19.26], [-9.87, 2.205, 19.446], [-9.875, 5.684, 19.442], [-3.856, 4.005, 19.458], [-3.849, 0.532, 19.451], [-8.299, 0.485, 19.64], [-8.297, 3.959, 19.615], [-2.282, 2.25, 19.638], [-2.284, 5.728, 19.635], [-10.938, 0.481, 20.627], [-10.931, 3.954, 20.619], [-4.912, 2.258, 20.642], [-4.914, 5.737, 20.632], [-1.156, 0.507, 20.725], [-1.152, 3.978, 20.718], [-7.174, 2.239, 20.725], [-7.176, 5.708, 20.72], [-3.136, 2.249, 21.503], [-3.135, 5.724, 21.495], [-9.156, 3.966, 21.484], [-9.159, 0.491, 21.49], [-11.145, 2.232, 22.272], [-11.144, 5.709, 22.271], [-5.124, 3.984, 22.282], [-5.126, 0.507, 22.278], [-1.358, 2.238, 22.378], [-1.361, 5.71, 22.366], [-7.381, 3.98, 22.365], [-7.384, 0.503, 22.364], [-3.999, 2.239, 23.362], [-4.002, 5.716, 23.352], [-10.008, 3.974, 23.345], [-10.01, 0.498, 23.344], [-8.443, 2.245, 23.537], [-8.443, 5.715, 23.535], [-2.424, 3.973, 23.549], [-2.428, 0.493, 23.541], [-6.889, 0.504, 23.731], [-6.884, 3.974, 23.734], [-0.867, 2.233, 23.751], [-0.866, 5.704, 23.734], [-9.521, 0.527, 24.699], [-9.512, 3.977, 24.708], [-3.516, 2.22, 24.718], [-3.508, 5.7, 24.716], [-11.785, 0.506, 24.872], [-11.781, 3.967, 24.851], [-5.786, 2.248, 24.878], [-5.791, 5.726, 24.862], [-1.736, 2.198, 25.605], [-1.718, 5.72, 25.583], [-7.731, 3.985, 25.614], [-7.75, 0.533, 25.604]]}, "structure_relaxed_in_r2scan": {"lattice_angstrom": [[0.0, 6.951, 0.0], [-12.04, 0.0, 0.0], [3.08, -2.394, 43.238]], "species": ["Sc", "Sc", "Sc", "Sc", "C", "C", "C", "C", "C", "C", "C", "C", "Sc", "C", "C", "C", "Sc", "Sc", "Sc", "C", "C", "Sc", "Sc", "Sc", "Sc", "Sc", "Ge", "Ge", "Ge", "Ge", "Ge", "Ge", "Ge", "Ge", "Ge", "Ge", "Ge", "Ge", "Ge", "Ge", "Ge", "Ge", "Ge", "Ge", "Ge", "Ge", "Ge", "Ge", "Ge", "Ge", "Ge", "Ge", "Ge", "Ge", "Ge", "Ge", "Ge", "Ge", "Ge", "Ge", "Ge", "Ge", "Ge", "Ge", "Ge", "Ge", "Ge", "Ge", "Ge", "Ge", "Ge", "Ge", "Ge", "Ge", "Ge", "Ge", "Ge", "Ge", "Ge", "Ge", "Ge", "Ge", "Ge", "Ge", "Ge", "Ge", "Ge", "Ge", "Ge", "Ge", "Ge", "Ge", "Ge", "Ge", "Ge", "Ge", "Ge", "Ge", "Ge", "Ge", "Ge", "Ge", "Ge", "Ge", "Ge", "Ge", "Ge", "Ge", "Ge", "Ge", "Ge", "Ge", "Ge", "Ge", "Ge", "Ge", "Ge", "Ge", "Ge", "Ge", "Ge", "Ge", "Sc", "Sc", "Sc", "Sc", "C", "Sc", "Sc", "Sc", "Sc", "C", "C", "C", "C", "C", "C", "C", "C", "C", "C", "C", "C", "Sc", "Sc", "Sc", "Sc", "Co", "Co", "Co", "Co", "Sc", "Sc", "Sc", "Sc", "C", "C", "C", "C", "C", "C", "C", "C", "Sc", "Sc", "Sc", "Sc", "C", "C", "C", "C", "C", "C", "C", "C", "Sc", "Sc", "Sc", "Sc", "Co", "Co", "Co", "Co", "Sc", "Sc", "Sc", "Sc", "C", "C", "C", "C", "C", "C", "C", "C", "Sc", "Sc", "Sc", "Sc", "C", "C", "C", "C", "C", "C", "C", "C", "Sc", "Sc", "Sc", "Sc", "Co", "Co", "Co", "Co"], "cartesian_positions_angstrom": [[-0.739, 1.188, -16.917], [-6.809, 6.374, -16.893], [-6.795, 2.811, -16.87], [-0.755, 4.669, -16.871], [-3.022, 1.171, -16.773], [-9.123, 2.902, -16.731], [-9.084, 6.383, -16.724], [-3.047, 4.595, -16.669], [-5.672, 4.568, -15.901], [-11.725, 6.437, -15.849], [-11.733, 2.954, -15.853], [-5.728, 1.121, -15.812], [-4.149, 6.446, -15.581], [-8.577, 3.2, -15.509], [-8.539, 6.536, -15.415], [-2.48, 1.113, -15.427], [-4.178, 2.703, -15.391], [-10.267, 1.186, -15.376], [-10.286, 4.754, -15.34], [-2.562, 4.674, -15.316], [-5.285, 4.644, -14.625], [-1.227, 2.908, -14.404], [-1.231, 6.468, -14.392], [-7.138, 0.842, -14.244], [-7.442, 4.402, -14.114], [-3.965, 4.703, -12.993], [-10.07, 5.652, -12.253], [-3.962, 2.196, -12.161], [-11.966, 2.157, -12.064], [-8.043, 2.351, -12.02], [-6.143, 5.924, -11.889], [-1.853, 5.73, -11.766], [-10.054, 3.442, -11.106], [-6.004, 3.45, -11.092], [-8.201, 0.012, -11.085], [-1.945, 3.318, -11.046], [-3.994, 6.933, -11.025], [-11.882, 6.883, -11.022], [-10.028, 3.447, -8.639], [-6.009, 3.489, -8.62], [-8.052, -0.001, -8.609], [-1.991, 3.438, -8.593], [-4.013, 0.007, -8.569], [-11.997, 6.915, -8.572], [-8.035, 4.62, -7.804], [-6.036, 1.16, -7.8], [-3.998, 4.616, -7.794], [-12.02, 4.595, -7.783], [-1.98, 1.127, -7.78], [-10.028, 1.156, -7.762], [-6.02, 1.158, -5.325], [-8.027, 4.634, -5.325], [-2.007, 1.158, -5.325], [-4.013, 4.634, -5.325], [-10.033, 1.158, -5.325], [0.0, 4.634, -5.325], [-4.013, 2.317, -4.506], [-6.02, 5.793, -4.506], [0.0, 2.317, -4.506], [-2.007, 5.793, -4.506], [-8.027, 2.317, -4.506], [-10.033, 5.793, -4.506], [-4.013, 2.317, -2.048], [-6.02, 5.793, -2.048], [0.0, 2.317, -2.048], [-2.007, 5.793, -2.048], [-8.027, 2.317, -2.048], [-10.033, 5.793, -2.048], [-2.007, 3.476, -1.229], [-4.013, 6.951, -1.229], [-10.033, 3.476, -1.229], [0.0, 6.951, -1.229], [-6.02, 3.476, -1.229], [-8.027, 6.951, -1.229], [-2.007, 3.476, 1.229], [-4.013, 6.951, 1.229], [-10.033, 3.476, 1.229], [0.0, 6.951, 1.229], [-6.02, 3.476, 1.229], [-8.027, 6.951, 1.229], [0.0, 4.634, 2.048], [-2.007, 1.158, 2.048], [-8.027, 4.634, 2.048], [-10.033, 1.158, 2.048], [-4.013, 4.634, 2.048], [-6.02, 1.158, 2.048], [0.0, 4.634, 4.506], [-2.007, 1.158, 4.506], [-8.027, 4.634, 4.506], [-10.033, 1.158, 4.506], [-4.013, 4.634, 4.506], [-6.02, 1.158, 4.506], [-10.033, 5.793, 5.325], [0.0, 2.317, 5.325], [-6.02, 5.793, 5.325], [-8.027, 2.317, 5.325], [-2.007, 5.793, 5.325], [-4.013, 2.317, 5.325], [-10.05, 5.794, 7.776], [-8.036, 2.346, 7.784], [0.001, 2.316, 7.79], [-6.027, 5.77, 7.792], [-2.008, 5.794, 7.802], [-4.009, 2.285, 7.799], [-8.043, 0.018, 8.538], [-12.031, -0.001, 8.618], [-10.052, 3.489, 8.622], [-6.006, 3.442, 8.614], [-2.007, 3.465, 8.601], [-4.036, 6.908, 8.637], [-8.032, 0.162, 10.98], [-12.024, -0.001, 11.089], [-10.059, 3.576, 11.091], [-5.97, 3.403, 11.09], [-1.98, 3.52, 11.063], [-4.086, 6.87, 11.121], [-7.937, 4.767, 11.718], [-2.034, 1.104, 11.811], [-10.068, 1.276, 12.057], [-4.02, 4.518, 12.123], [-6.059, 1.11, 12.168], [-12.055, 4.684, 12.185], [-8.167, 3.005, 13.701], [-8.457, 6.562, 13.906], [-2.284, 6.13, 13.921], [-2.318, 2.656, 14.001], [-9.408, 4.677, 14.583], [-5.143, 4.186, 14.99], [-11.187, 1.938, 14.961], [-5.256, 0.704, 15.054], [-11.318, 5.683, 15.126], [-0.87, 0.316, 15.206], [-6.855, 6.01, 15.302], [-6.818, 2.58, 15.304], [-0.841, 3.587, 15.29], [-9.71, 3.742, 15.483], [-3.715, 5.874, 15.529], [-3.741, 2.395, 15.553], [-9.785, 0.38, 15.582], [-6.285, 5.771, 16.512], [-0.331, 0.485, 16.495], [-0.224, 3.934, 16.451], [-6.293, 2.301, 16.538], [-2.628, 0.611, 16.566], [-8.596, 2.059, 16.588], [-2.626, 4.097, 16.579], [-8.634, 5.649, 16.627], [-4.554, 2.335, 17.381], [-4.549, 5.765, 17.377], [-10.53, 3.871, 17.348], [-10.6, 0.446, 17.363], [-0.52, 2.206, 18.099], [-0.506, 5.696, 18.125], [-6.53, 4.005, 18.123], [-6.521, 0.529, 18.141], [-2.754, 2.304, 18.259], [-2.75, 5.747, 18.26], [-8.779, 3.93, 18.255], [-8.777, 0.45, 18.258], [-5.41, 2.262, 19.268], [-5.414, 5.734, 19.267], [-11.43, 3.951, 19.248], [-11.447, 0.486, 19.25], [-9.867, 2.191, 19.427], [-9.864, 5.707, 19.425], [-3.844, 4.009, 19.446], [-3.843, 0.527, 19.426], [-8.3, 0.489, 19.632], [-8.313, 3.957, 19.617], [-2.278, 2.259, 19.622], [-2.276, 5.735, 19.622], [-10.945, 0.486, 20.613], [-10.921, 3.963, 20.599], [-4.91, 2.248, 20.624], [-4.911, 5.735, 20.628], [-1.152, 0.509, 20.701], [-1.146, 3.978, 20.697], [-7.168, 2.237, 20.702], [-7.165, 5.708, 20.701], [-3.139, 2.246, 21.483], [-3.137, 5.732, 21.489], [-9.164, 3.966, 21.473], [-9.158, 0.491, 21.484], [-11.149, 2.23, 22.265], [-11.153, 5.716, 22.262], [-5.136, 3.981, 22.274], [-5.139, 0.51, 22.275], [-1.361, 2.251, 22.364], [-1.362, 5.719, 22.352], [-7.386, 3.976, 22.344], [-7.387, 0.502, 22.353], [-4.001, 2.247, 23.339], [-4.004, 5.717, 23.345], [-10.022, 3.971, 23.335], [-10.008, 0.508, 23.328], [-8.454, 2.257, 23.532], [-8.46, 5.707, 23.526], [-2.437, 3.973, 23.533], [-2.436, 0.504, 23.529], [-6.891, 0.505, 23.716], [-6.88, 3.98, 23.711], [-0.865, 2.224, 23.732], [-0.864, 5.714, 23.717], [-9.535, 0.514, 24.694], [-9.534, 3.985, 24.707], [-3.528, 2.214, 24.705], [-3.519, 5.698, 24.709], [-11.776, 0.503, 24.85], [-11.78, 3.979, 24.815], [-5.776, 2.264, 24.859], [-5.798, 5.724, 24.839], [-1.738, 2.204, 25.578], [-1.735, 5.718, 25.582], [-7.735, 3.988, 25.609], [-7.748, 0.529, 25.585]]}}, {"contact_face": "(013)", "contact_strains_percent": [4.5, 3.1], "area_angstrom2": 97.6, "formula": "C48Co12Ge107Sc47", "electron_barrier_eV": 0.54, "hole_barrier_eV": 0.12, "interface_energy_J_per_m2": 0.29, "rough_electron_barriers_at_the_semiconductors_upper_and_lower_faces_from_the_field_in_its_middle_eV": [0.63, 0.45], "depth_of_the_deepest_atom_whose_bonding_differs_from_the_bulks_angstrom": 3.4, "k_mesh": [4, 4, 1], "largest_force_eV_per_angstrom": 0.032, "relaxation_settled": true, "thickest_mixed_layer_angstrom": 2.2, "contact_atoms": 107, "contact_atoms_over_3.6_angstrom_from_the_semiconductors": 67, "structure_from_the_learned_potential": {"lattice_angstrom": [[-2.007, 10.427, 0.0], [-8.027, -6.951, 0.0], [0.757, -4.018, 38.249]], "species": ["Sc", "Sc", "Sc", "Sc", "Sc", "Sc", "Sc", "Sc", "Sc", "C", "C", "C", "C", "C", "C", "Co", "Co", "Co", "C", "C", "C", "C", "C", "C", "Sc", "Sc", "Sc", "Sc", "Sc", "Sc", "Sc", "Sc", "Sc", "Ge", "Ge", "Ge", "Ge", "Ge", "Ge", "Ge", "Ge", "Ge", "Ge", "Ge", "Sc", "Ge", "Ge", "Ge", "Ge", "Ge", "Ge", "Ge", "Ge", "Ge", "Ge", "Ge", "Ge", "Ge", "Ge", "Ge", "Ge", "Ge", "Ge", "Ge", "Ge", "Ge", "Ge", "Ge", "Ge", "Ge", "Ge", "Ge", "Ge", "Ge", "Ge", "Ge", "Ge", "Ge", "Ge", "Ge", "Ge", "Ge", "Ge", "Ge", "Ge", "Ge", "Ge", "Ge", "Ge", "Ge", "Ge", "Ge", "Ge", "Ge", "Ge", "Ge", "Ge", "Ge", "Ge", "Ge", "Ge", "Ge", "Ge", "Ge", "Ge", "Ge", "Ge", "Ge", "Ge", "Ge", "Ge", "Ge", "Ge", "Ge", "Ge", "Ge", "Ge", "Ge", "Ge", "Ge", "Ge", "Ge", "Ge", "Ge", "Ge", "Ge", "Ge", "Ge", "Ge", "Ge", "Ge", "Ge", "Ge", "Ge", "Ge", "Sc", "Ge", "Ge", "Ge", "Ge", "Ge", "Ge", "Sc", "Sc", "Sc", "Sc", "Sc", "Sc", "Sc", "Sc", "Sc", "C", "C", "C", "C", "C", "C", "Co", "Co", "Co", "C", "C", "C", "C", "C", "C", "Sc", "Sc", "Sc", "Sc", "Sc", "Sc", "Sc", "Sc", "Sc", "C", "C", "C", "C", "C", "C", "Co", "Co", "Co", "C", "C", "C", "C", "C", "C", "Sc", "Sc", "Sc", "Sc", "Sc", "Sc", "Sc", "Sc", "Sc", "C", "C", "C", "C", "C", "C", "Co", "Co", "Co", "C", "C", "C", "C", "C", "C"], "cartesian_positions_angstrom": [[-6.867, 1.227, -16.383], [-7.541, 4.718, -16.372], [-6.196, -2.237, -16.347], [-4.312, 5.333, -16.196], [-3.643, 1.841, -16.182], [-2.979, -1.625, -16.162], [-0.495, 2.457, -16.038], [-1.17, 5.949, -15.998], [-1.829, 9.413, -15.962], [-2.476, 3.874, -15.611], [-1.804, 0.415, -15.565], [-3.145, 7.344, -15.554], [-6.432, -4.082, -14.897], [-7.762, 2.894, -14.882], [-7.101, -0.624, -14.869], [-5.684, 3.273, -14.861], [-4.955, -0.189, -14.757], [-4.292, -3.708, -14.733], [-3.582, 3.644, -14.657], [-4.246, 7.115, -14.588], [-2.894, 0.212, -14.583], [-7.562, -4.334, -13.966], [-8.23, -0.902, -13.907], [-8.909, 2.679, -13.862], [-1.466, 4.017, -13.537], [-0.826, 0.677, -13.476], [-7.148, 1.202, -13.458], [-2.197, 7.504, -13.426], [-7.838, 4.689, -13.369], [-6.47, -2.34, -13.335], [-4.57, 5.13, -13.231], [-3.195, -1.677, -13.174], [-3.973, 1.952, -13.173], [-5.212, -0.146, -12.269], [-6.374, 6.549, -11.968], [-8.786, 2.513, -11.744], [-8.342, -0.746, -11.719], [-6.092, 3.26, -11.556], [-2.571, 5.293, -11.38], [-2.035, 2.359, -11.193], [-4.021, 7.341, -11.081], [-3.098, 0.022, -10.947], [-6.576, -3.756, -10.887], [-7.871, -5.853, -10.824], [-6.13, -1.177, -10.055], [-6.021, 3.453, -8.905], [-2.035, 3.451, -8.834], [-8.109, 0.048, -8.778], [-4.031, 6.982, -8.651], [-3.923, 0.046, -8.579], [-8.024, -6.82, -8.553], [-6.031, -3.528, -8.458], [-4.042, 4.604, -7.897], [-6.047, 1.196, -7.844], [-2.025, 8.168, -7.831], [-8.103, -2.298, -7.808], [-3.993, -2.29, -7.768], [-7.934, 4.562, -7.748], [-1.99, 1.254, -7.7], [-8.027, -2.317, -5.325], [-2.007, 8.11, -5.325], [-6.02, 1.158, -5.325], [-8.027, 4.634, -5.325], [-2.007, 1.158, -5.325], [-4.013, 4.634, -5.325], [-4.013, -2.317, -5.325], [-6.02, -1.158, -4.506], [-8.027, 2.317, -4.506], [-4.013, 2.317, -4.506], [-6.02, 5.793, -4.506], [-8.027, -4.634, -4.506], [-2.007, 5.793, -4.506], [-2.007, -1.158, -4.506], [-6.02, -1.158, -2.048], [-8.027, 2.317, -2.048], [-4.013, 2.317, -2.048], [-6.02, 5.793, -2.048], [-8.027, -4.634, -2.048], [-2.007, 5.793, -2.048], [-2.007, -1.158, -2.048], [-4.013, 0.0, -1.229], [-6.02, 3.476, -1.229], [-2.007, 3.476, -1.229], [-4.013, 6.951, -1.229], [-6.02, -3.476, -1.229], [-8.027, 0.0, -1.229], [-2.007, 10.427, -1.229], [-4.013, 0.0, 1.229], [-6.02, 3.476, 1.229], [-2.007, 3.476, 1.229], [-4.013, 6.951, 1.229], [-6.02, -3.476, 1.229], [-8.027, 0.0, 1.229], [0.0, 0.0, 1.229], [-2.007, 1.158, 2.048], [-4.013, 4.634, 2.048], [-8.027, -2.317, 2.048], [-2.007, 8.11, 2.048], [-4.013, -2.317, 2.048], [-6.02, 1.158, 2.048], [-8.027, 4.634, 2.048], [-2.007, 1.158, 4.506], [-4.013, 4.634, 4.506], [-8.027, -2.317, 4.506], [-2.007, 8.11, 4.506], [-4.013, -2.317, 4.506], [-6.02, 1.158, 4.506], [-8.027, 4.634, 4.506], [-8.027, -4.634, 5.325], [-2.007, 5.793, 5.325], [-6.02, -1.158, 5.325], [-8.027, 2.317, 5.325], [-2.007, -1.158, 5.325], [-4.013, 2.317, 5.325], [-6.02, 5.793, 5.325], [-1.99, -1.174, 7.706], [-6.049, -1.126, 7.734], [-6.016, 5.83, 7.805], [-1.986, 5.683, 7.817], [-8.079, 2.286, 7.825], [-3.982, 2.375, 7.847], [-8.079, -4.586, 7.84], [-4.01, -0.018, 8.49], [-3.953, 6.948, 8.576], [-6.094, 3.524, 8.615], [-6.011, -3.381, 8.615], [-0.06, 0.006, 8.629], [-8.029, -0.068, 8.71], [-2.022, 3.449, 8.92], [-3.415, -0.229, 10.844], [-3.385, 7.366, 10.934], [-6.842, 3.997, 10.948], [-2.395, 9.7, 11.007], [-6.018, -2.724, 11.046], [-7.704, -0.551, 11.202], [-1.534, 1.912, 11.301], [-6.854, -4.972, 11.526], [-8.164, 2.048, 11.653], [-1.891, 5.121, 11.847], [-3.621, -2.409, 12.054], [-4.282, 1.486, 12.265], [-4.887, 4.591, 12.398], [-5.593, -0.767, 13.243], [-6.946, 6.04, 13.375], [-2.294, -0.249, 13.517], [-6.299, 2.58, 13.495], [-3.699, 6.698, 13.575], [-7.919, -3.215, 13.587], [-9.369, 3.751, 13.657], [-2.939, 3.258, 13.677], [-8.706, 0.363, 13.705], [-1.236, 1.748, 13.969], [-1.895, 5.318, 14.032], [-2.611, 8.684, 14.172], [-5.887, -2.719, 14.718], [-6.571, 0.683, 14.783], [-7.263, 4.218, 14.811], [-3.842, -2.284, 14.889], [-4.453, 1.07, 14.917], [-5.184, 4.606, 14.945], [-2.33, 1.515, 15.041], [-3.025, 5.056, 15.06], [-3.744, 8.498, 15.078], [-6.988, -2.957, 15.687], [-7.664, 0.52, 15.763], [-8.341, 3.987, 15.774], [-8.312, -4.998, 16.131], [-8.973, -1.544, 16.146], [-9.624, 1.955, 16.212], [-5.817, -0.934, 16.315], [-5.142, -4.384, 16.344], [-2.586, -0.287, 16.53], [-6.468, 2.54, 16.392], [-3.939, 6.652, 16.537], [-3.271, 3.168, 16.539], [-3.912, -2.356, 16.91], [-5.247, 4.596, 16.931], [-4.566, 1.103, 16.917], [-1.158, 3.578, 17.649], [-0.486, 0.111, 17.665], [-1.831, 7.048, 17.665], [-7.084, -2.974, 17.756], [-8.421, 3.997, 17.784], [-7.747, 0.493, 17.779], [-6.303, 4.393, 17.907], [-5.624, 0.907, 17.894], [-4.97, -2.565, 17.877], [-1.544, -0.103, 18.631], [-2.888, 6.841, 18.64], [-2.22, 3.369, 18.627], [-4.202, 4.794, 19.049], [-3.53, 1.325, 19.036], [-2.856, -2.162, 19.032], [-9.701, 1.928, 19.209], [-9.038, -1.551, 19.209], [-8.371, -5.012, 19.201], [-6.517, 2.549, 19.386], [-5.855, -0.931, 19.345], [-5.176, -4.403, 19.375], [-7.163, -2.988, 19.776], [-8.499, 3.97, 19.789], [-7.831, 0.481, 19.782], [-4.414, 2.956, 20.534], [-3.733, -0.528, 20.492], [-5.084, 6.421, 20.526], [-2.3, 3.365, 20.649], [-1.634, -0.116, 20.624], [-2.965, 6.817, 20.649], [-9.558, 3.771, 20.756], [-8.887, 0.275, 20.76], [-8.222, -3.187, 20.759], [-4.794, -0.737, 21.435], [-6.14, 6.214, 21.501], [-5.471, 2.742, 21.506]]}, "structure_relaxed_in_r2scan": {"lattice_angstrom": [[-2.007, 10.427, 0.0], [-8.027, -6.951, 0.0], [0.745, -3.983, 38.278]], "species": ["Sc", "Sc", "Sc", "Sc", "Sc", "Sc", "Sc", "Sc", "Sc", "C", "C", "C", "C", "C", "C", "Co", "Co", "Co", "C", "C", "C", "C", "C", "C", "Sc", "Sc", "Sc", "Sc", "Sc", "Sc", "Sc", "Sc", "Sc", "Ge", "Ge", "Ge", "Ge", "Ge", "Ge", "Ge", "Ge", "Ge", "Ge", "Ge", "Sc", "Ge", "Ge", "Ge", "Ge", "Ge", "Ge", "Ge", "Ge", "Ge", "Ge", "Ge", "Ge", "Ge", "Ge", "Ge", "Ge", "Ge", "Ge", "Ge", "Ge", "Ge", "Ge", "Ge", "Ge", "Ge", "Ge", "Ge", "Ge", "Ge", "Ge", "Ge", "Ge", "Ge", "Ge", "Ge", "Ge", "Ge", "Ge", "Ge", "Ge", "Ge", "Ge", "Ge", "Ge", "Ge", "Ge", "Ge", "Ge", "Ge", "Ge", "Ge", "Ge", "Ge", "Ge", "Ge", "Ge", "Ge", "Ge", "Ge", "Ge", "Ge", "Ge", "Ge", "Ge", "Ge", "Ge", "Ge", "Ge", "Ge", "Ge", "Ge", "Ge", "Ge", "Ge", "Ge", "Ge", "Ge", "Ge", "Ge", "Ge", "Ge", "Ge", "Ge", "Ge", "Ge", "Ge", "Ge", "Ge", "Ge", "Ge", "Sc", "Ge", "Ge", "Ge", "Ge", "Ge", "Ge", "Sc", "Sc", "Sc", "Sc", "Sc", "Sc", "Sc", "Sc", "Sc", "C", "C", "C", "C", "C", "C", "Co", "Co", "Co", "C", "C", "C", "C", "C", "C", "Sc", "Sc", "Sc", "Sc", "Sc", "Sc", "Sc", "Sc", "Sc", "C", "C", "C", "C", "C", "C", "Co", "Co", "Co", "C", "C", "C", "C", "C", "C", "Sc", "Sc", "Sc", "Sc", "Sc", "Sc", "Sc", "Sc", "Sc", "C", "C", "C", "C", "C", "C", "Co", "Co", "Co", "C", "C", "C", "C", "C", "C"], "cartesian_positions_angstrom": [[-6.881, 1.19, -16.376], [-7.555, 4.678, -16.385], [-6.202, -2.275, -16.346], [-4.293, 5.294, -16.222], [-3.635, 1.806, -16.183], [-2.972, -1.64, -16.177], [-0.483, 2.421, -16.048], [-1.168, 5.912, -16.011], [-1.831, 9.382, -15.974], [-2.482, 3.84, -15.622], [-1.803, 0.388, -15.569], [-3.149, 7.31, -15.578], [-6.454, -4.119, -14.936], [-7.776, 2.846, -14.912], [-7.124, -0.664, -14.86], [-5.644, 3.279, -14.879], [-4.929, -0.209, -14.749], [-4.238, -3.763, -14.765], [-3.569, 3.603, -14.67], [-4.233, 7.109, -14.624], [-2.86, 0.162, -14.585], [-7.58, -4.381, -13.959], [-8.232, -0.895, -13.892], [-8.945, 2.668, -13.883], [-1.474, 3.976, -13.541], [-0.815, 0.662, -13.454], [-7.134, 1.225, -13.45], [-2.202, 7.454, -13.429], [-7.84, 4.662, -13.434], [-6.437, -2.423, -13.366], [-4.522, 5.111, -13.237], [-3.188, -1.732, -13.15], [-3.982, 1.936, -13.128], [-5.204, -0.219, -12.28], [-6.341, 6.376, -11.835], [-8.816, 2.513, -11.772], [-8.28, -0.796, -11.788], [-6.08, 3.364, -11.469], [-2.519, 5.306, -11.402], [-2.062, 2.343, -11.161], [-3.957, 7.32, -11.078], [-3.123, -0.007, -10.934], [-6.548, -3.745, -10.868], [-7.871, -5.825, -10.801], [-6.212, -1.101, -10.052], [-6.06, 3.479, -8.864], [-2.036, 3.46, -8.826], [-8.142, 0.085, -8.746], [-4.046, 7.001, -8.649], [-3.963, 0.063, -8.57], [-8.038, -6.821, -8.544], [-6.045, -3.484, -8.436], [-4.053, 4.62, -7.906], [-6.092, 1.209, -7.818], [-2.047, 8.178, -7.816], [-8.109, -2.266, -7.794], [-4.002, -2.27, -7.763], [-7.973, 4.599, -7.742], [-2.005, 1.259, -7.706], [-8.027, -2.317, -5.325], [-2.007, 8.11, -5.325], [-6.02, 1.158, -5.325], [-8.027, 4.634, -5.325], [-2.007, 1.158, -5.325], [-4.013, 4.634, -5.325], [-4.013, -2.317, -5.325], [-6.02, -1.158, -4.506], [-8.027, 2.317, -4.506], [-4.013, 2.317, -4.506], [-6.02, 5.793, -4.506], [-8.027, -4.634, -4.506], [-2.007, 5.793, -4.506], [-2.007, -1.158, -4.506], [-6.02, -1.158, -2.048], [-8.027, 2.317, -2.048], [-4.013, 2.317, -2.048], [-6.02, 5.793, -2.048], [-8.027, -4.634, -2.048], [-2.007, 5.793, -2.048], [-2.007, -1.158, -2.048], [-4.013, 0.0, -1.229], [-6.02, 3.476, -1.229], [-2.007, 3.476, -1.229], [-4.013, 6.951, -1.229], [-6.02, -3.476, -1.229], [-8.027, 0.0, -1.229], [-2.007, 10.427, -1.229], [-4.013, 0.0, 1.229], [-6.02, 3.476, 1.229], [-2.007, 3.476, 1.229], [-4.013, 6.951, 1.229], [-6.02, -3.476, 1.229], [-8.027, 0.0, 1.229], [0.0, 0.0, 1.229], [-2.007, 1.158, 2.048], [-4.013, 4.634, 2.048], [-8.027, -2.317, 2.048], [-2.007, 8.11, 2.048], [-4.013, -2.317, 2.048], [-6.02, 1.158, 2.048], [-8.027, 4.634, 2.048], [-2.007, 1.158, 4.506], [-4.013, 4.634, 4.506], [-8.027, -2.317, 4.506], [-2.007, 8.11, 4.506], [-4.013, -2.317, 4.506], [-6.02, 1.158, 4.506], [-8.027, 4.634, 4.506], [-8.027, -4.634, 5.325], [-2.007, 5.793, 5.325], [-6.02, -1.158, 5.325], [-8.027, 2.317, 5.325], [-2.007, -1.158, 5.325], [-4.013, 2.317, 5.325], [-6.02, 5.793, 5.325], [-1.987, -1.176, 7.705], [-6.043, -1.13, 7.735], [-6.01, 5.828, 7.795], [-1.987, 5.663, 7.807], [-8.072, 2.28, 7.831], [-3.973, 2.363, 7.842], [-8.066, -4.588, 7.824], [-4.001, -0.027, 8.478], [-3.944, 6.943, 8.555], [-6.081, 3.52, 8.595], [-6.001, -3.392, 8.584], [-0.049, 0.005, 8.605], [-8.036, -0.093, 8.689], [-2.008, 3.428, 8.903], [-3.403, -0.237, 10.838], [-3.379, 7.433, 10.904], [-6.826, 3.975, 10.93], [-2.394, 9.742, 10.988], [-5.969, -2.716, 10.998], [-7.817, -0.617, 11.186], [-1.541, 1.909, 11.326], [-6.848, -4.959, 11.477], [-8.158, 2.005, 11.608], [-2.048, 5.093, 11.892], [-3.603, -2.448, 11.957], [-4.261, 1.467, 12.264], [-4.889, 4.642, 12.372], [-5.585, -0.758, 13.2], [-6.96, 6.046, 13.349], [-2.277, -0.273, 13.552], [-6.29, 2.583, 13.467], [-3.703, 6.747, 13.618], [-7.928, -3.187, 13.534], [-9.344, 3.751, 13.632], [-2.962, 3.243, 13.702], [-8.712, 0.37, 13.691], [-1.204, 1.774, 13.938], [-1.899, 5.328, 14.038], [-2.576, 8.691, 14.158], [-5.894, -2.705, 14.727], [-6.59, 0.676, 14.774], [-7.262, 4.213, 14.811], [-3.881, -2.283, 14.915], [-4.468, 1.05, 14.916], [-5.199, 4.604, 14.958], [-2.291, 1.52, 15.042], [-3.016, 5.057, 15.078], [-3.715, 8.518, 15.119], [-6.982, -2.938, 15.671], [-7.655, 0.523, 15.757], [-8.327, 3.994, 15.773], [-8.303, -4.996, 16.122], [-8.974, -1.538, 16.148], [-9.652, 1.956, 16.209], [-5.825, -0.918, 16.325], [-5.149, -4.396, 16.353], [-2.564, -0.279, 16.52], [-6.476, 2.537, 16.387], [-3.928, 6.668, 16.541], [-3.249, 3.17, 16.541], [-3.934, -2.361, 16.917], [-5.255, 4.597, 16.946], [-4.574, 1.126, 16.92], [-1.152, 3.585, 17.652], [-0.481, 0.123, 17.668], [-1.83, 7.044, 17.671], [-7.088, -2.965, 17.756], [-8.418, 3.996, 17.792], [-7.757, 0.493, 17.782], [-6.303, 4.391, 17.91], [-5.62, 0.913, 17.896], [-4.993, -2.562, 17.871], [-1.535, -0.089, 18.642], [-2.884, 6.855, 18.654], [-2.211, 3.377, 18.638], [-4.199, 4.797, 19.058], [-3.527, 1.324, 19.036], [-2.854, -2.158, 19.034], [-9.699, 1.939, 19.219], [-9.042, -1.549, 19.222], [-8.369, -5.007, 19.209], [-6.525, 2.546, 19.399], [-5.862, -0.936, 19.356], [-5.186, -4.403, 19.397], [-7.172, -2.983, 19.786], [-8.504, 3.974, 19.797], [-7.841, 0.486, 19.78], [-4.401, 2.96, 20.547], [-3.74, -0.529, 20.499], [-5.096, 6.431, 20.543], [-2.3, 3.364, 20.658], [-1.636, -0.116, 20.632], [-2.967, 6.834, 20.657], [-9.562, 3.774, 20.772], [-8.892, 0.275, 20.767], [-8.229, -3.192, 20.77], [-4.789, -0.735, 21.434], [-6.142, 6.234, 21.522], [-5.453, 2.748, 21.512]]}}], "notes_on_the_results": {"notes": ["in 2 of its 3 cells the two crystals have mixed, so the interface isn't abrupt: the barrier there is that of the mixed layer found, and not of the contact's own crystal and face, and the interface energy includes the heat of that reaction, as far as this thin cell and short search let it go", "the search could add or remove atoms at the chemical potentials given, as if from a reservoir, and the interface energy includes what that gained; had the two crystals been their only source, with pure elements left over, the same cells would give 1.36 J/m², or less if those elements reacted in turn"]}, "run_times": ["structure search with the learned potential PET-MAD, 3 runs (214 to 216 atoms): 1,075 to 1,350 s each on 16 vCPUs (AMD EPYC).", "r²SCAN relaxation in our DFT code, 2 runs (214 to 216 atoms): 165 to 198 s each on 60 vCPUs (AMD EPYC, Intel Xeon).", "r²SCAN single point in our DFT code (216 atoms): 1,475 s on 60 vCPUs (Intel Xeon).", "r²SCAN relaxation in our DFT code (215 atoms): 554 s on 16 vCPUs (AMD EPYC).", "r²SCAN single point in our DFT code, 2 runs (214 to 215 atoms): 231 to 341 s each on 60 vCPUs (Intel Xeon)."]}